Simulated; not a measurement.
{"formula": "MnSiO3", "space_group": "P2_1/c", "property": "vacancy", "of": {"defect": "O vacancy", "site": ["O", "4e", 0.3801, 0.0071, 0.2187], "charge": 0}, "method": {"name": "r²SCAN+U (U = 1.7 eV on Mn) supercell, relaxed in a fixed cell", "program": "dft"}, "notes": ["It is in an antiferromagnetic supercell of 120 atoms that repeats every 10.7 Å.", "With a U, the energy of elemental O has a shift that is fitted to measured formation enthalpies.", "In the compound the chemical potential of O is at most its element's, and wherever it is lower, the vacancy costs less by as much.", "Only the neutral defect was calculated, though in a crystal with a gap a charged one may cost less.", "An element's sites are numbered in the order in which the structure lists them.", "The remaining notes are on the crystal's structure and ground state.", "The measured crystal that matches it was made under high pressure, and may be only metastable at normal pressure.", "In our tests on oxides of divalent Mn or Ni, the gap in r²SCAN with a U was mostly too narrow, by up to 1.8 eV.", "r²SCAN+U can choose the wrong magnetic order, or give one to a crystal that really has none."], "caution": "Some of these results are doubtful; see the notes after them.", "structure": {"cell": {"a": 9.616, "b": 9.234, "c": 5.318, "beta": 102.89}, "sites": [["Mn", "4e", 0.2481, 0.0122, 0.4797], ["Mn", "4e", 0.249, 0.649, 0.4836], ["Si", "4e", 0.0505, 0.1653, 0.8004], ["Si", "4e", 0.4552, 0.1628, 0.2414], ["O", "4e", 0.1013, 0.213, 0.1081], ["O", "4e", 0.1225, 0.6593, 0.77], ["O", "4e", 0.1297, 0.0182, 0.7548], ["O", "4e", 0.3722, 0.6615, 0.1945], ["O", "4e", 0.3801, 0.0071, 0.2187], ["O", "4e", 0.3968, 0.2404, 0.4792]], "relaxed_in": "r²SCAN+U (U = 1.7 eV on Mn)", "starting_structure": "a measured one from the Crystallography Open Database"}, "values": {"formation_energy_with_its_atom_put_in_its_element_eV": 5.78, "element_as": "O₂'s fitted energy", "change_of_net_moment_muB": 0.0}, "ground_state": {"method": "r²SCAN+U", "program": "dft", "energy_above_hull_meV_per_atom": 0, "magnetic_order": "antiferromagnetic"}, "notes_on_the_results": {"notes": ["Of the sites that DFT relaxed, the cheapest is O5.", "Relaxing moves the nearest atom, Si, by 0.24 Å inwards.", "The crystal's gap in r²SCAN+U is 3.26 eV, and the vacancy leaves 2.0 electrons in it, about 0.3 eV above the valence band.", "Taken as a simple anion's, the vacancy frees two electrons. A U can hold them on single atoms, so relaxations were started with them on chosen atoms, and with none chosen. In the lowest, no single atom with a U takes up much of them. Every start ended in that state. Other placements may be lower.", "A learned potential (PET-OMat) gave DFT its first guesses, and found no other low minimum by pushing the atoms around this vacancy. Also relaxed: O3, 0.02 eV higher (its largest move is Si's 0.20 Å); O4, 0.05 eV higher (its largest move is Mn's 0.29 Å, its shortest new contact is Mn–Si at 2.84 Å and its highest filled level lies about 0.4 eV above the valence band); O2, 0.06 eV higher (its largest move is Mn's 0.36 Å, its shortest new contact is Mn–Si at 2.81 Å and its highest filled level lies about 0.4 eV above the valence band); O6, 0.30 eV higher; O1, 0.30 eV higher."]}, "run_times": {"this_property": ["The learned potential PET-OMat, relaxations of a supercell with a vacancy (119 atoms, 6 defect positions): 3.6 min on 16 vCPUs (Intel Xeon).", "r²SCAN+U relaxation in a fixed cell, 19 runs (4 k-points, spin-polarised): from 74 s (119 atoms, 5 steps) to 3.3 min (119 atoms, 6 steps) on 16 vCPUs (AMD EPYC), summing to 36 min.", "r²SCAN+U single point, 2 runs (40 atoms, spin-polarised): 30 s (12 k-points) and 5.3 min (36 k-points) on 4 vCPUs (AMD EPYC).", "r²SCAN+U single point, 4 runs (119 atoms, 12 k-points, spin-polarised): 1.9 to 2.5 min each on 16 vCPUs (AMD EPYC), summing to 9.0 min.", "Together these used 13 vCPU-hours.", "Its runs, timed or not, include those on the perfect crystal, but not any shared ones behind its element's energy."]}}